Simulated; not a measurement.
{"formula": "Ni3MnSe8", "space_group": "R-3m", "property": "band gap", "method": {"name": "HSE06, without phonons or spin–orbit coupling", "program": "dft", "known_error": "In our tests HSE06 left no gap in two magnets that are measured to have one of about 1 eV or more."}, "notes": ["The calculation keeps the crystal's symmetry, so it could miss a gap that needs orbitals or charges to order, or atoms to pair.", "The remaining notes are on the crystal's structure and ground state.", "Without a U, r²SCAN+rVV10 can turn an insulating sulfide or selenide with moments into a metal, as r²SCAN did GaV₄S₈ in our tests, though most such metals had no gap in HSE06 either.", "r²SCAN+rVV10 can give a metal moments that are too large, or that the real one lacks, and can choose the wrong order."], "caution": "The crystal's structure or ground state is in some doubt; see the notes after the results.", "values": {"band_gap_eV": 0.0}, "structure": {"cell": {"a": 7.005, "c": 16.747}, "sites": [["Ni", "9d", 0.5, 0, 0.5], ["Mn", "3b", 0, 0, 0.5], ["Se", "6c", 0, 0, 0.241], ["Se", "18h", 0.163, 0.837, 0.0886]], "relaxed_in": "r²SCAN+rVV10", "starting_structure": "a calculated one from the Alexandria database"}, "ground_state": {"method": "r²SCAN+rVV10", "program": "dft", "energy_above_hull_meV_per_atom": 42, "band_gap_eV": 0.0, "magnetic_order": "antiferromagnetic"}, "notes_on_the_results": {"notes": ["The remaining notes are on the crystal's structure and ground state.", "In its magnetic order, a distortion strains the crystal by up to 0.5% and shifts atoms by up to 0.01 Å, which is averaged out in the structure that is given."]}, "run_times": {"this_property": ["HSE06 single point with band energies, 2 runs (24 atoms, 36 k-points, bands at 14 k-points, spin-polarised): 9.7 to 9.8 min each on 32 vCPUs (Intel Xeon).", "PBEsol+U single point, 6 runs (24 atoms, 6 k-points, spin-polarised): 34 to 40 s each on 4 vCPUs (Intel Xeon), summing to 3.6 min.", "PBEsol+U search for the lowest filling of the orbitals (24 atoms, 6 k-points, spin-polarised, light settings): 5.7 min on 4 vCPUs (Intel Xeon).", "Together these used 11 vCPU-hours."]}}